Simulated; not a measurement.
{"formula": "Ti2Fe2CoRhAl2", "space_group": "P-4m2", "property": "relaxed structure and formation energy", "method": {"name": "r²SCAN", "program": "dft", "known_error": "On alloys and other crystals with few anions or none in our tests, it missed measured formation enthalpies by 0.05 eV per atom and volumes by 1.5% on average. Its competing phases and elements may have used any of our builds. Put on one zero, their energies agreed within 0.13 meV per atom in nine of ten, but about one magnetic run in fifty ended in another state."}, "notes": ["A learned potential took the relaxation's first steps, and DFT finished it. No distortion of lower symmetry was looked for, except any that an order of spins or orbitals brings, so the crystal may be unstable against one.", "The hull is built from a list of measured and predicted phases of these elements, in the same method. Most of those were relaxed by a learned potential and then loosely by DFT, which in a few left the potential's cell as it was.", "In our tests the cohesive energies of 22 transition metals missed by 0.4 eV per atom on average, and a compound carries its elements' errors in proportion.", "A label such as Fe1 counts that element's sites, in the structure's order.", "Our list of phases has no other structure of this formula, so none was compared.", "r²SCAN puts the magnetic metals Cr, Fe and Co too low in energy beside many of their compounds, so one that has been made can seem unstable, most of all where that element is among its competing phases. In our tests, the formation energies of CoSb, Co₂P, Zr₂Co, HfCo₂, FeGe, FeSi and Cr₃Si lay about 0.1 to 0.2 eV per atom above measured ones, but those of Pt's alloys with Cr or Fe (CrPt₃, FePt, FePt₃ and Fe₃Pt) lay about as far below.", "In an intermetallic compound, boride, carbide or silicide of a transition metal, the gap in r²SCAN can be too wide as well as too narrow."], "caution": "Some of these results are doubtful; see the notes after them.", "values": {"formation_energy_eV_per_atom": -0.589, "energy_above_hull_meV_per_atom": 8, "cohesive_energy_eV_per_atom": 5.1, "band_gap_eV": 0.19, "gap_is_direct": false, "least_direct_gap_eV": 0.22, "density_g_per_cm3": 7.03, "volume_Å3_per_atom": 12.49, "magnetic_order": "none", "dimensions_of_bonding": 3, "is_polar": false, "nearest_neighbours_Å": {"Ti–Co": 2.51, "Ti–Fe": 2.51, "Fe–Al": 2.52, "Rh–Al": 2.54}, "neighbours": {"Ti": "4 Fe (2 at 2.51 and 2 at 2.55 Å), 2 Co at 2.51 Å, 2 Rh at 2.55 Å and 6 Al (1 at 2.86, 4 at 2.92 and 1 at 2.99 Å)", "Fe1": "4 Ti at 2.51 Å, 4 Al at 2.52 Å, 4 Co at 2.92 Å and 2 Rh at 2.93 Å", "Fe2": "4 Al at 2.54 Å, 4 Ti at 2.55 Å, 4 Rh at 2.92 Å and 2 Co at 2.93 Å", "Co": "4 Ti at 2.51 Å, 4 Al at 2.52 Å and 6 Fe (4 at 2.92 and 2 at 2.93 Å)", "Rh": "4 Al at 2.54 Å, 4 Ti at 2.55 Å and 6 Fe (4 at 2.92 and 2 at 2.93 Å)", "Al": "4 Fe (2 at 2.52 and 2 at 2.54 Å), 2 Co at 2.52 Å, 2 Rh at 2.54 Å and 6 Ti (1 at 2.86, 4 at 2.92 and 1 at 2.99 Å)"}, "lowest_mixture_of_other_formulas": [{"formula": "TiFeCoAl", "space_group": "F-43m", "share_of_atoms": 0.5, "formation_energy_eV_per_atom": -0.467, "structure_is_from": "the Materials Project"}, {"formula": "TiFeRhAl", "space_group": "F-43m", "share_of_atoms": 0.5, "formation_energy_eV_per_atom": -0.727, "structure_is_from": "Alexandria"}], "energy_above_that_mixture_meV_per_atom": 8}, "structure": {"cell": {"a": 4.133, "c": 5.851}, "sites": [["Ti", "2g", 0, 0.5, 0.2433], ["Fe", "1a", 0, 0, 0], ["Fe", "1c", 0.5, 0.5, 0.5], ["Co", "1b", 0.5, 0.5, 0], ["Rh", "1d", 0, 0, 0.5], ["Al", "2g", 0, 0.5, 0.7539]], "relaxed_in": "r²SCAN", "before_relaxation": {"source": "a calculated one from the Open Quantum Materials Database", "space_group": "P-4m2", "cell": {"a": 4.158, "c": 5.885}, "sites": [["Ti", "2g", 0, 0.5, 0.2434], ["Fe", "1a", 0, 0, 0], ["Fe", "1c", 0.5, 0.5, 0.5], ["Co", "1b", 0.5, 0.5, 0], ["Rh", "1d", 0, 0, 0.5], ["Al", "2g", 0, 0.5, 0.7545]]}}, "notes_on_the_results": {"notes": ["With a gap as narrow as this crystal's, r²SCAN can put the wrong valley lowest, as it does in Ge.", "The formation energy is relative to ω-Ti (lower in r²SCAN than its usual form), ferromagnetic bcc Fe, ferromagnetic fcc Co (lower in r²SCAN than its usual form), fcc Rh and fcc Al.", "No lower state came from starting with parallel or opposed spins.", "The band gap is indirect, from Γ to Z. The least direct gap lies at Γ."]}, "run_times": {"relaxation_and_ground_state": ["The learned potential PET-OMat, first guess at the structure, which DFT may not use (8 atoms): 8 s on 4 vCPUs (AMD EPYC).", "r²SCAN single point, 16 runs: from 6 s (8 atoms, 192 k-points, light settings) to 48 s (16 atoms, 128 k-points, spin-polarised, light settings) on 4 vCPUs (AMD EPYC), summing to 4.8 min.", "r²SCAN single point, 2 runs (16 atoms, spin-polarised, light settings): 13 s (200 k-points) and 19 s (196 k-points) on 16 vCPUs (AMD EPYC).", "r²SCAN relaxation (8 atoms, 245 k-points, 5 steps): 15 s on 4 vCPUs (AMD EPYC).", "r²SCAN relaxation, 4 runs (spin-polarised): from 31 s (8 atoms, 360 k-points, 9 steps) to 90 s (16 atoms, 180 k-points, 10 steps) on 16 vCPUs (AMD EPYC), summing to 3.8 min.", "r²SCAN single point, 2 runs (8 atoms, spin-polarised, light settings): 58 s (400 k-points) and 69 s (392 k-points) on 4 vCPUs (AMD EPYC).", "r²SCAN single point (16 atoms, 200 k-points, spin-polarised, light settings): 72 s on 16 vCPUs (AMD EPYC).", "r²SCAN single point with band energies, 4 runs (8 atoms, 216 k-points): from 9 s (bands at 4 k-points) to 19 s (bands at 138 k-points) on 4 vCPUs (AMD EPYC), summing to 49 s.", "Together these used 2.0 vCPU-hours."]}}